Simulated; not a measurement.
{"formula": "Ba2MnGaS5", "space_group": "Cmc2_1", "property": "orbital make-up of the electronic states", "method": {"name": "r²SCAN+rVV10, with Löwdin's projections of the states", "program": "our DFT code", "known_error": "In our tests on 61 crystals, our DFT code and VASP agreed within 0.05 eV on a centre and 1 point on a share nine times in ten, but another choice of orbitals often changes a share by 10 to 60% of itself, and typically moves a centre by 0.1 eV, or by 0.3 for an early metal's d and 0.7 for a metal's p."}, "notes": ["Our DFT code projects the states on free atoms' orbitals, made orthogonal by Löwdin's method, and our own script averages over energy, so counts and shares are approximate.", "A shell's centre is the mean energy of the middle 80% of its filled states, over all its element's atoms, and its marks are the means around their 10% and 90% points. Its count includes its share of the bonds, so a formally empty shell has one too.", "Energies are from the valence-band top, and states are counted down to −12 eV, or −17 for Ba 5p, Ga 4s, Ga 4p and S 3p. A shell may have gaps between its marks, so its centre is a mean and needn't be a level. Weight in a distant band can pull a mark far out, and the centre too.", "The shares of the highest filled and the lowest empty state are means over any states that are degenerate with them. Those within 0.3 eV can differ, since a flatter band nearby can outweigh that state.", "The rest of the states lies in shells that aren't named, such as most elements' outer s, or in no orbital, as between the atoms. Most metals' empty p shells aren't projected on, so their neighbours' counts and shares take in part of that weight.", "The empty d shell of Ba is projected on for the shares, and not for the counts.", "The d shell of Ba is wide enough to take in part of the neighbours' states, so its weight in the filled states can be too high.", "These states are calculated without spin–orbit coupling, which would split Ba 5p.", "The remaining notes are on the crystal's structure and ground state.", "r²SCAN+rVV10 can choose the wrong magnetic order, or give one to a crystal that really has none."], "caution": "The crystal's structure or ground state is in some doubt; see the notes after the results.", "structure": {"cell": {"a": 3.966, "b": 17.611, "c": 12.545}, "sites": [["Ba", "4a", 0, 0.1197, 0], ["Ba", "4a", 0, 0.138, 0.3769], ["Mn", "4a", 0, 0.2092, 0.663], ["Ga", "4a", 0, 0.4319, 0.2528], ["S", "4a", 0, 0.0663, 0.6488], ["S", "4a", 0, 0.2913, 0.0445], ["S", "4a", 0, 0.3105, 0.313], ["S", "4a", 0, 0.3389, 0.6836], ["S", "4a", 0, 0.497, 0.8986]], "relaxed_in": "r²SCAN+rVV10", "starting_structure": "a calculated one from the Alexandria database"}, "values": {"filled_shells": {"Ba 5p": {"electrons_per_atom": 6.0, "centre_eV": -12.4, "lower_mark_eV": -13.4, "upper_mark_eV": -11.2}, "Mn 3d": {"electrons_per_atom": 5.3, "centre_eV": -3.35, "lower_mark_eV": -4.3, "upper_mark_eV": -1.5}, "Ga 4s": {"electrons_per_atom": 1.0, "centre_eV": -8.25, "lower_mark_eV": -14.1, "upper_mark_eV": -5.3}, "Ga 4p": {"electrons_per_atom": 1.7, "centre_eV": null, "lower_mark_eV": null, "upper_mark_eV": -2.7}, "S 3p": {"electrons_per_atom": 5.0, "centre_eV": -2.55, "lower_mark_eV": -4.8, "upper_mark_eV": -1.1}}, "shares_within_0.3_eV_of_the_valence_band_top_percent": {"S 3p": 66, "Mn 3d": 26, "Ba 5d": 4, "Ga 4p": 1, "the rest": 3}, "shares_within_0.3_eV_of_the_conduction_band_bottom_percent": {"S 3p": 56, "Mn 3d": 32, "Ba 5d": 6, "Ga 4p": 1, "the rest": 6}, "shares_of_the_highest_filled_state_percent": {"S 3p": 67, "Mn 3d": 26, "Ba 5d": 5, "Ga 4p": 1, "the rest": 2}, "shares_of_the_lowest_empty_state_percent": {"S 3p": 52, "Mn 3d": 32, "Ba 5d": 6, "Ga 4p": 2, "the rest": 8}}, "ground_state": {"method": "r²SCAN+rVV10", "program": "our DFT code", "energy_above_hull_meV_per_atom": 78, "magnetic_order": "antiferromagnetic"}, "notes_on_the_results": {"notes": ["Part of Ga 4p lies far down, among the s bands, which pull its lower mark down to −13.4 eV, and can pull its centre too, which comes out at −7.01 eV, so neither is given as a value.", "The highest energy at which Ba 5p holds most of the states is −11.99 eV, with no empty range between that and the next filled states.", "The remaining notes are on the crystal's structure and ground state.", "Calculated moments can open a gap as narrow as this crystal's in one that is really a metal, as r²SCAN's do in TaSe₂, though a real gap may also be wider."]}, "run_times": {"this_property": ["Our DFT code, r²SCAN+rVV10 single point with density of states, 2 runs (18 atoms, 192 k-points, 980-point k-mesh for the density of states, spin-polarised): 6.1 to 6.8 min each on 16 vCPUs (AMD EPYC).", "Of these, the runs added for the analysis of the shells (methods run: r²SCAN+rVV10) used 97 vCPU-minutes.", "Of these, the runs added for the analysis of the band edges (methods run: r²SCAN+rVV10) used 1.8 vCPU-hours.", "A calculation may also rest on runs that weren't added for it."]}}